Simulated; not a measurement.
{"formula": "Y3PbC", "space_group": "Pm-3m", "property": "relaxed structure and formation energy", "method": {"name": "r²SCAN", "program": "dft", "known_error": "On alloys and other crystals with few anions or none in our tests, it missed measured formation enthalpies by 0.05 eV per atom and volumes by 1.5% on average. Its competing phases and elements may have used one too. Put on one zero, their energies agreed within 0.13 meV per atom in nine of ten, but about one magnetic run in fifty ended in another state."}, "notes": ["A learned potential took the relaxation's first steps, and DFT finished it. No distortion of lower symmetry was looked for, except any that an order of spins or orbitals brings, so the crystal may be unstable against one.", "The values with spin–orbit coupling rest on a further run, with no atom moved. All the others leave it out.", "The hull is built from a list of measured and predicted phases of these elements, in the same method. Most of those were relaxed by a learned potential and then loosely by DFT, which in a few left the potential's cell as it was.", "In our tests the cohesive energies of 22 transition metals missed by 0.4 eV per atom on average, and a compound carries its elements' errors in proportion.", "Without spin–orbit coupling, which lowers free atoms of Tl, Pb, Bi and Po, the cohesive energy is too high.", "The states at the Fermi level are averaged over about 0.1 eV.", "Our list of phases has no other structure of this formula, so none was compared."], "structure": {"cell": {"a": 4.908}, "sites": [["Y", "3c", 0, 0.5, 0.5], ["Pb", "1a", 0, 0, 0], ["C", "1b", 0.5, 0.5, 0.5]], "relaxed_in": "r²SCAN", "before_relaxation": {"source": "a calculated one from the Materials Project", "space_group": "Pm-3m", "cell": {"a": 4.91}, "sites": [["Y", "3c", 0, 0.5, 0.5], ["Pb", "1a", 0, 0, 0], ["C", "1b", 0.5, 0.5, 0.5]]}}, "values": {"formation_energy_eV_per_atom": -0.717, "energy_above_hull_meV_per_atom": 0, "cohesive_energy_eV_per_atom": 5.28, "band_gap_eV": 0.0, "states_at_fermi_level_per_eV_per_atom": 0.45, "unenhanced_sommerfeld_coefficient_mJ_per_K2_per_mol_of_atoms": 1.06, "density_g_per_cm3": 6.82, "volume_Å3_per_atom": 23.65, "magnetic_order": "none", "formation_energy_with_spin_orbit_eV_per_atom": -0.72, "band_gap_with_spin_orbit_eV": 0.0, "states_at_fermi_level_with_spin_orbit_per_eV_per_atom": 0.46, "dimensions_of_bonding": 3, "is_polar": false, "nearest_neighbours_Å": {"Y–C": 2.45, "Y–Pb": 3.47}, "neighbours": {"Y": "2 C at 2.45 Å (180° apart), 8 Y at 3.47 Å and 4 Pb at 3.47 Å", "Pb": "12 Y at 3.47 Å [cuboctahedron]", "C": "6 Y at 2.45 Å [CY₆ octahedron]"}, "lowest_mixture_of_other_formulas": [{"formula": "Y10Pb4C3", "space_group": "I4/mmm", "share_of_atoms": 0.85, "formation_energy_eV_per_atom": -0.739, "structure_is_from": "Alexandria"}, {"formula": "Y2C", "space_group": "R-3m", "share_of_atoms": 0.15, "formation_energy_eV_per_atom": -0.418, "structure_is_from": "the Materials Project"}], "energy_above_that_mixture_meV_per_atom": -26}, "notes_on_the_results": {"notes": ["The formation energy is relative to hcp Y (ferromagnetic in r²SCAN, unlike the real metal; the moments lower it by about 40 meV per atom), fcc Pb and graphite.", "The relaxed crystal is itself among the listed phases, one from the Materials Project, and the Materials Project or the COD lists a sample in its space group.", "No lower state came from starting with parallel spins."]}, "run_times": {"relaxation_and_ground_state": ["r²SCAN single point, 5 runs (5 atoms): from 5 s (256 k-points, light settings) to 8 s (5×5×5 k-mesh, spin-polarised) on 4 vCPUs (AMD EPYC), summing to 34 s.", "r²SCAN relaxation (5 atoms, 500 k-points, 4 steps): 8 s on 4 vCPUs (AMD EPYC).", "r²SCAN single point with band energies (5 atoms, 500 k-points, bands at 85 k-points): 8 s on 4 vCPUs (AMD EPYC).", "r²SCAN single point with density of states (5 atoms, 256 k-points, 2,048-point k-mesh for the density of states): 7 s on 4 vCPUs (AMD EPYC).", "r²SCAN+SOC single point with density of states (5 atoms, 256 k-points, 2,048-point k-mesh for the density of states): 9 s on 16 vCPUs (AMD EPYC).", "Together these used 6.2 vCPU-minutes."]}}